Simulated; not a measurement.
{"formula": "MgMn2O4", "space_group": "Cc", "property": "Bader charges", "method": {"name": "r²SCAN+U (U = 1.7 eV on Mn), with Bader's analysis of the density", "program": "our DFT code", "known_error": "In our tests on over 100 crystals, our DFT code's and VASP's mean charges of an element differed by 0.01 e in the median, and by about 0.3 e at most, in perchlorates, where our DFT code's match a calculation with all the electrons."}, "notes": ["Sites are numbered by element in the order of the structure's list, and are given only where an element's atoms differ by 0.05 e or more.", "A Bader charge is not an oxidation state: in a salt it's usually smaller, and in an alloy it also counts how the atoms share the space.", "Our own script averages the atoms' charges, and gives any maximum of the density on a bond between two like atoms of a non-metal or metalloid to those atoms.", "The remaining notes are on the crystal's structure and ground state.", "In our tests on oxides, the gap in r²SCAN with a U missed measured ones by 0.5 eV on average, and was about as often too wide as too narrow.", "r²SCAN+U can choose the wrong magnetic order, or give one to a crystal that really has none."], "values": {"mean_charges_e": {"Mg": 1.75, "Mn": 1.79, "O": -1.33}, "charges_of_unlike_sites_e": {"Mn1": 1.53, "Mn2": 2.0, "Mn3": 1.82, "Mn4": 1.82, "O1": -1.35, "O2": -1.29, "O3": -1.29, "O4": -1.33, "O5": -1.4, "O6": -1.36, "O7": -1.36, "O8": -1.28}, "mean_basin_volumes_Å3": {"Mg": 4.9, "Mn": 8.6, "O": 13.3}}, "structure": {"cell": {"a": 10.319, "b": 5.973, "c": 10.408, "beta": 110.48}, "sites": [["Mg", "4a", 0, 0.2437, 0], ["Mg", "4a", 0.0737, 0.2493, 0.6878], ["Mn", "4a", 0.1493, 0.2563, 0.3767], ["Mn", "4a", 0.3249, 0.0013, 0.1879], ["Mn", "4a", 0.3253, 0.2427, 0.9384], ["Mn", "4a", 0.3253, 0.4995, 0.6881], ["O", "4a", 0.2027, 0.2169, 0.0731], ["O", "4a", 0.2153, 0.2472, 0.5858], ["O", "4a", 0.2167, 0.0208, 0.8057], ["O", "4a", 0.2195, 0.4669, 0.8098], ["O", "4a", 0.4306, 0.472, 0.0651], ["O", "4a", 0.4335, 0.018, 0.0691], ["O", "4a", 0.4348, 0.2488, 0.2933], ["O", "4a", 0.4442, 0.2153, 0.8022]], "relaxed_in": "r²SCAN+U (U = 1.7 eV on Mn)", "starting_structure": "a calculated one from the Alexandria database"}, "ground_state": {"method": "r²SCAN+U", "program": "our DFT code", "energy_above_hull_meV_per_atom": 18, "magnetic_order": "antiferromagnetic"}, "notes_on_the_results": {"notes": ["The remaining notes are on the crystal's structure and ground state.", "The crystal lies 18 meV per atom above another structure of this formula, a measured one (COD 1528844) in space group I4_1/amd."]}, "run_times": {"this_property": ["Our DFT code, r²SCAN+U single point with Bader charges (56 atoms, 80 k-points, spin-polarised): 5.4 min on 16 vCPUs (AMD EPYC)."]}}